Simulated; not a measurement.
{"formula": "Li2ZnGeO4", "space_group": "Pmn2_1", "property": "Seebeck coefficient against doping and temperature", "of": {"carriers": "electrons"}, "method": {"name": "Boltzmann equation at a constant relaxation time, on r²SCAN's bands with spin–orbit coupling", "program": "The DFT code and BoltzTraP2 26.3.1", "known_error": "In our only tests with gaps over 1 eV in r²SCAN, on three oxides and TiCoSb, whose gaps reach 2.2 eV, it fell short of all 14 measured coefficients, typically by a third."}, "notes": ["BoltzTraP2 interpolated the bands from 112 k-points that symmetry leaves distinct, and misses further points near the edges by about 1 meV.", "Each mass is that of one parabolic band with as many electrons and the same conductivity or Seebeck coefficient.", "The values without an axis are for grains of all orientations side by side.", "While one sign of carrier conducts, the coefficient depends on how the relaxation time changes with energy, and not on its length. The second set of values has scattering in proportion to the density of states, which in doped crystals missed measurements by more, nearly always falling short, and sometimes had the wrong sign.", "The highest power factor is sought among the dopings of 10¹⁷ to 10²¹ per cm³ that give the coefficient the carriers' own sign, and leave the Fermi level within 0.5 eV of the gap.", "Doping only moves the Fermi level in the static crystal's bands, which is crude at 10²¹ per cm³. Phonon drag and polarons are left out, and whether the crystal can be so doped or so heated isn't calculated.", "The remaining notes are on the crystal's structure and ground state.", "The gap in r²SCAN is typically 20 to 30% too narrow, by our tests."], "caution": "Some of these results are doubtful; see the notes after them.", "structure": {"cell": {"a": 6.229, "b": 5.466, "c": 5.024}, "sites": [["Li", "4b", 0.2491, 0.1663, 0], ["Zn", "2a", 0, 0.3329, 0.4984], ["Ge", "2a", 0, 0.6701, 0.9941], ["O", "2a", 0, 0.3643, 0.1062], ["O", "2a", 0, 0.6699, 0.6437], ["O", "4b", 0.2307, 0.8248, 0.1091]], "relaxed_in": "r²SCAN", "starting_structure": "a calculated one from the Materials Cloud three-dimensional crystals database, as copied in the data set Massive Atomic Diversity"}, "values": {"net_doping_per_cm3": [1e+18, 1e+19, 1e+20, 1e+21], "seebeck_coefficient_microvolt_per_K": {"300 K": [-375, -187, -56, null], "600 K": [-466, -271, -105, null], "900 K": [-519, -323, -145, null]}, "seebeck_coefficient_with_scattering_by_density_of_states_microvolt_per_K": {"300 K": [-326, -146, -34, null], "600 K": [-416, -224, -70, null], "900 K": [-468, -273, -102, null]}, "seebeck_coefficient_by_axis_microvolt_per_K": {"a": {"300 K": [-375, -187, -56, null], "600 K": [-465, -271, -105, null], "900 K": [-519, -323, -144, null]}, "b": {"300 K": [-375, -187, -56, null], "600 K": [-466, -271, -105, null], "900 K": [-519, -323, -144, null]}, "c": {"300 K": [-375, -187, -56, null], "600 K": [-466, -271, -105, null], "900 K": [-520, -324, -145, null]}}, "conductivity_over_relaxation_time_1e18_per_ohm_m_s": {"300 K": [0.07, 0.69, 6.5, null], "600 K": [0.067, 0.67, 6.4, null], "900 K": [0.065, 0.65, 6.3, null]}, "conductivity_over_relaxation_time_by_axis_1e18_per_ohm_m_s": {"a": {"300 K": [0.078, 0.78, 7.3, null], "600 K": [0.076, 0.75, 7.2, null], "900 K": [0.073, 0.73, 7.0, null]}, "b": {"300 K": [0.063, 0.62, 5.9, null], "600 K": [0.061, 0.6, 5.8, null], "900 K": [0.059, 0.59, 5.6, null]}, "c": {"300 K": [0.068, 0.67, 6.4, null], "600 K": [0.066, 0.65, 6.2, null], "900 K": [0.064, 0.64, 6.1, null]}}, "fermi_level_above_the_conduction_band_bottom_eV": {"300 K": [-0.05, 0.03, 0.19, null], "600 K": [-0.15, -0.02, 0.17, null], "900 K": [-0.27, -0.09, 0.15, null]}, "conductivity_mass_in_electron_masses": {"300 K": [0.4, 0.41, 0.43, null], "600 K": [0.42, 0.42, 0.44, null], "900 K": [0.43, 0.43, 0.45, null]}, "seebeck_mass_in_electron_masses": {"300 K": [0.4, 0.4, 0.41, null], "600 K": [0.4, 0.4, 0.41, null], "900 K": [0.41, 0.41, 0.42, null]}, "highest_power_factor_over_relaxation_time_1e10_W_per_m_K2_s": {"300 K": 2.6, "600 K": 7.2, "900 K": 13}, "doping_at_that_power_factor_per_cm3": {"300 K": 2e+19, "600 K": 6e+19, "900 K": 1e+20}, "seebeck_coefficient_at_that_power_factor_microvolt_per_K": {"300 K": -131, "600 K": -133, "900 K": -134}, "gap_of_these_bands_eV": 3.83}, "ground_state": {"method": "r²SCAN", "program": "dft", "energy_above_hull_meV_per_atom": 0, "magnetic_order": "none"}, "notes_on_the_results": {"notes": ["The bands have a gap of 3.83 eV, against a gap of 3.83 eV without spin–orbit coupling.", "Within 0.3 eV of their bottom, the conduction bands have minima at Γ (one valley).", "A null Seebeck coefficient at one doping is where the Fermi level would lie over 0.5 eV beyond the gap, which wasn't calculated."]}, "run_times": {"this_property": ["r²SCAN+SOC single point with band energies, 3 runs (16 atoms, 54 k-points): from 13 s (bands at 25 k-points) to 22 s (bands at 53 k-points) on 16 vCPUs (AMD EPYC), summing to 51 s.", "BoltzTraP2, band interpolation and Boltzmann transport (16 atoms, 24 bands, 112 irreducible k-points): 8 s on 4 vCPUs (AMD EPYC).", "BoltzTraP2, band interpolation and search for valleys (16 atoms, 24 bands, 112 irreducible k-points): 4 s on 4 vCPUs (AMD EPYC).", "Together these used 14 vCPU-minutes."]}}